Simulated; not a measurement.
{"formula": "NbRuPtZn", "space_group": "I-4m2", "property": "electric field gradients and quadrupole couplings", "method": {"name": "r²SCAN", "program": "dft", "known_error": "These runs use's own PAW data, which differ from the ground state's."}, "notes": ["The gradients are for atoms at rest. Vzz is the tensor's principal value of largest size. A coupling is the size of eQVzz/h, for the isotope's tabulated quadrupole moment Q (Stone, IAEA, INDC(NDS)-0833, 2021).", "Spin–orbit coupling is left out, which can move the gradients at and beside Pt. In our tests it moved some heavy elements' by next to nothing, and Bi's in Bi₂Se₃ by over half.", "We haven't compared a gradient at Pt with measurement, so the known error doesn't cover it."], "caution": "Some of these results are doubtful; see the notes after them.", "structure": {"cell": {"a": 4.075, "c": 7.193}, "sites": [["Nb", "2a", 0, 0, 0], ["Ru", "2c", 0, 0.5, 0.25], ["Pt", "2d", 0, 0.5, 0.75], ["Zn", "2b", 0, 0, 0.5]], "relaxed_in": "r²SCAN", "starting_structure": "a calculated one from the Alexandria database"}, "values": {"sites": {"Nb": {"Vzz_1e21_V_per_m2": -1.7, "asymmetry": 0.0, "isotope": "93Nb", "quadrupole_coupling_size_MHz": 13.2, "highest_NQR_line_MHz": 2.19}, "Ru": {"Vzz_1e21_V_per_m2": 2.72, "asymmetry": 0.0, "isotope": "101Ru", "quadrupole_coupling_size_MHz": 30.3, "highest_NQR_line_MHz": 9.08}, "Pt": {"Vzz_1e21_V_per_m2": 10.7, "asymmetry": 0.0, "Vzz_axis": "along c"}, "Zn": {"Vzz_1e21_V_per_m2": -0.06, "asymmetry": 0.0, "isotope": "67Zn", "quadrupole_coupling_size_MHz": 0.191, "highest_NQR_line_MHz": 0.057}}}, "ground_state": {"method": "r²SCAN", "program": "dft", "energy_above_hull_meV_per_atom": 12, "magnetic_order": "none"}, "notes_on_the_results": {"notes": ["By Löwdin's projections in the DFT code, Pt's d orbitals hold 8.93 electrons, and dxy + dx²−y² − (dxz + dyz)/2 − dz² is −0.05, with z along the axis of Vzz. These counts move charge from anions to cations, so they compare only between sites with like neighbours, and to about 0.03 electron. A positive imbalance makes Vzz more positive, but uneven p orbitals, which aren't counted, often outweigh it.", "The gradient at Pt is what is left of large parts that cancel.", "At Nb, Ru and Zn, a coarser mesh of k-points may change the gradient by up to a quarter, or by 0.04 × 10²¹ V/m² where it is small."]}, "run_times": {"this_property": ["r²SCAN single point with electric field gradients (4 atoms, 18,000 k-points): 84 s on 4 vCPUs (Intel Xeon).", "r²SCAN single point with electric field gradients on a coarser k-mesh as a check (4 atoms, 6,400 k-points): 52 s on 4 vCPUs (Intel Xeon).", "r²SCAN single point (4 atoms, 3,456 k-points): 30 s on 4 vCPUs (AMD EPYC).", "Together these used 11 vCPU-minutes."]}}